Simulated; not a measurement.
{"material": "amorphous SiO₂/largely crystalline HfO₂ with an oxide layer of 50% Ra and 50% Th", "family": "dipole layers between amorphous silica and largely crystalline hafnia", "design": {"dopant": "Ra", "codopant": "Th", "share": 50}, "added_cations_1e14_per_cm2": {"Ra": 3.63, "Th": 3.63}, "method": "Learned potentials made this structure. NEP89 quenched the two films, and PET-MAD relaxed them, and then, with every mass set to 25 u, melted the middle of the stack at 5000 K, held it at 3200 K for 4.5 ps, cooled it to 1400 K in 9 ps and then to 100 K, and relaxed it. r²SCAN at 500 eV (PAW, Γ point, dipole correction) then relaxed it for up to 12 steps, towards 0.12 eV/Å. Atoms tagged 0 stayed where the potentials put them, and those tagged 2 moved as one body. The undoped stacks' and crystalline oxides' values were calculated beforehand in the DFT code, with the same PAW files. A threshold shift is the vacuum step of a blank, which is the same stack with a layer of HfO₂, less this stack's.", "check_against_measurements": "This method missed its check: for six elements, differences between mean shifts were 0.32 V off, where 0.25 was allowed and predicting no change gives 0.44. That supports a large change's direction, and not its size. The other quantities are unchecked. No measured shift was compared for Ra. No measured shift was compared for Th.", "limits": "There is no silicon channel, gate metal or fixed charge, and the layer was put at the interface by hand. The potentials have no explicit long-range electrostatics. PET-MAD's energies favour large dipoles more than r²SCAN's do, so it probably exaggerates differences between layers. The slab's free faces can set its gap. The melt's height is fixed by an assumed volume for each oxide, which the added thickness mostly repeats.", "note": "This is one small glass. Its step scatters from glass to glass by 0.6 to 1.2 V, depending on the layer, so only the mean of many is a prediction. A state's shares are as the DFT code divides it among the atoms, and another division would give other shares.", "zero_of_the_shifts": "The blank only adds HfO₂ to HfO₂, which should shift nothing, yet its vacuum step lies 0.26 ± 0.05 V from that of the stack with no layer, for an unknown cause. So the zero of these shifts is unsure by about that much, and those from the blank were mostly more negative than the measured ones.", "threshold_shift_of_all_cells_V": {"mean": -0.759, "standard_error": 0.076, "cells": 128, "mean_from_the_stack_with_no_layer": -0.494}, "r2SCAN": {"vacuum_step_hafnia_less_silica_eV": 0.436, "slab_gap_eV": 3.209, "highest_filled_state_shares": {"O": 0.9, "Si": 0.0, "Hf": 0.02, "Ra": 0.01, "Th": 0.06}, "lowest_empty_state_shares": {"O": 0.36, "Si": 0.08, "Hf": 0.0, "Ra": 0.01, "Th": 0.56}, "threshold_shift_V": -2.02, "largest_force_left_eV_per_angstrom": 0.108, "dopants": {"Ra": {"effective_coordination_number": 6.01, "oxygen_bond_angstrom": 2.797, "share_of_its_oxygens_on_Si": 0.52, "share_of_its_oxygens_on_Hf": 0.68}, "Th": {"effective_coordination_number": 4.97, "oxygen_bond_angstrom": 2.306, "share_of_its_oxygens_on_Si": 0.5, "share_of_its_oxygens_on_Hf": 0.6}}, "Si_O_Si_bridges": 40, "oxygens_on_one_Si": 17, "O_O_bonds": 0}, "structure_from_the_learned_potentials": {"cell_angstrom": [10.5, 10.5, 30.0], "elements": "O O Si O O O O Si O O O Si O O O Si O Si Si O O O O O O O Si O Si Si O O O Si O O Si O Si O Si O O O O Si O O Si O Si O O O O Si O O Si O O Si Si O O Si Si O Si Si O O O Hf O Hf O Hf Hf Hf Hf Hf O O O O O Hf O O O O O O O Hf O Hf O Hf O Hf O O Hf O Hf O Hf O O O Hf O O O O Hf O O O O O Hf O Hf Hf O O O Hf O Hf O O O O Hf O Hf O O O O Ra Ra Th Th Ra O O Ra Th O O O O O O O O O O Th", "tags": "01110110011110011111010011011001010100000110011000001100011110110000110111122212122222121112121122212221112212111122212212121121121111112222212111111111111111111111", "positions_angstrom": [[8.967, 6.445, 8.268], [4.527, 8.18, 18.806], [4.047, 1.748, 10.296], [5.168, 6.849, 9.743], [9.405, 0.626, 8.154], [1.423, 4.03, 14.85], [9.355, 4.8, 10.428], [9.169, 3.607, 6.399], [5.308, 5.463, 5.44], [6.378, 3.837, 13.143], [3.065, 9.14, 16.734], [6.392, 6.524, 10.798], [7.706, 9.028, 14.339], [7.286, 8.563, 8.031], [1.901, 3.538, 7.681], [1.958, 10.261, 10.916], [8.769, 0.201, 10.736], [2.138, 4.011, 9.228], [9.777, 10.407, 9.554], [2.776, 9.392, 9.715], [4.008, 9.13, 7.52], [3.428, 5.101, 9.445], [6.119, 5.39, 7.873], [0.86, 5.498, 8.941], [6.059, 7.014, 12.281], [9.094, 2.718, 17.853], [3.455, 10.267, 8.516], [10.203, 3.786, 12.788], [4.644, 7.218, 13.125], [6.698, 5.622, 6.321], [3.082, 10.198, 5.359], [0.72, 0.416, 10.104], [2.336, 0.606, 7.692], [3.567, 9.347, 18.258], [7.866, 4.524, 5.974], [3.109, 0.837, 11.343], [9.377, 0.523, 6.527], [7.292, 7.122, 5.965], [1.704, 3.716, 6.078], [3.676, 7.601, 5.225], [1.979, 0.696, 6.097], [4.475, 6.148, 14.275], [6.525, 4.89, 10.771], [3.804, 6.419, 7.405], [4.608, 0.813, 9.039], [6.062, 2.895, 14.468], [9.424, 4.558, 15.195], [8.884, 2.026, 6.075], [8.414, 7.812, 8.942], [9.402, 3.874, 7.984], [4.685, 5.792, 8.596], [0.396, 0.261, 5.95], [3.024, 2.686, 9.572], [5.075, 2.692, 11.103], [2.661, 4.949, 5.515], [9.754, 5.168, 8.889], [0.123, 4.007, 5.717], [1.36, 3.914, 10.734], [10.443, 3.563, 14.418], [7.623, 2.438, 11.217], [7.718, 7.329, 10.334], [7.172, 8.71, 6.398], [0.083, 4.62, 11.478], [6.37, 0.01, 11.741], [8.358, 9.813, 6.029], [4.127, 9.036, 5.904], [3.829, 6.07, 5.822], [2.122, 2.226, 5.521], [6.45, 3.47, 11.553], [7.719, 0.882, 11.747], [5.762, 9.239, 5.732], [9.716, 8.766, 9.277], [4.007, 2.796, 18.364], [5.028, 4.278, 19.396], [5.898, 2.404, 20.127], [3.863, 9.378, 23.24], [0.362, 5.497, 24.72], [2.11, 1.542, 24.344], [0.967, 9.248, 16.89], [7.359, 4.134, 23.25], [5.335, 7.674, 20.633], [2.112, 6.794, 24.348], [9.102, 5.544, 22.769], [7.364, 7.942, 24.775], [9.099, 0.294, 22.757], [0.361, 7.94, 24.771], [3.84, 9.406, 21.126], [0.361, 4.131, 23.246], [6.848, 9.087, 20.889], [5.4, 1.556, 13.86], [6.624, 3.712, 18.042], [5.614, 8.264, 22.96], [8.75, 7.36, 19.925], [2.11, 5.543, 22.765], [0.924, 6.699, 20.226], [6.122, 10.115, 13.737], [7.359, 2.689, 24.773], [7.361, 9.38, 23.241], [9.108, 3.018, 22.957], [9.368, 5.555, 20.535], [9.11, 8.264, 22.956], [0.36, 9.379, 23.242], [7.356, 0.247, 24.715], [3.197, 5.138, 18.89], [9.082, 7.212, 17.903], [0.513, 9.463, 21.111], [9.107, 1.544, 24.343], [5.609, 3.018, 22.959], [8.037, 9.626, 19.383], [5.612, 5.546, 22.767], [9.142, 0.92, 20.041], [5.912, 6.057, 19.712], [0.502, 0.358, 19.549], [7.986, 4.095, 20.749], [3.863, 0.244, 24.714], [2.113, 3.015, 22.954], [0.361, 2.687, 24.766], [2.053, 8.249, 20.761], [5.608, 0.295, 22.755], [3.862, 7.939, 24.771], [1.923, 1.626, 20.051], [2.111, 8.264, 22.956], [0.453, 4.296, 21.039], [5.613, 6.793, 24.353], [7.508, 8.547, 17.824], [8.257, 4.229, 16.831], [5.609, 1.54, 24.343], [8.124, 0.914, 13.321], [3.841, 3.864, 21.098], [0.353, 0.247, 24.713], [7.906, 2.47, 19.494], [2.081, 9.26, 18.999], [2.26, 5.2, 20.634], [9.924, 9.269, 18.416], [7.159, 0.741, 18.458], [0.88, 0.688, 17.571], [7.358, 5.497, 24.731], [9.11, 6.795, 24.352], [3.858, 2.687, 24.773], [3.861, 4.131, 23.247], [2.108, 0.292, 22.761], [10.198, 2.056, 14.886], [3.861, 5.497, 24.722], [3.516, 6.825, 21.08], [3.317, 4.04, 13.29], [9.563, 7.253, 14.151], [3.981, 1.354, 20.7], [8.726, 0.509, 15.472], [1.496, 3.361, 17.47], [10.462, 9.617, 15.26], [1.486, 9.002, 11.776], [5.543, 7.305, 16.426], [5.478, 1.67, 17.158], [3.47, 6.885, 12.016], [0.23, 7.36, 16.761], [7.904, 6.214, 16.547], [4.928, 3.476, 15.468], [6.325, 0.098, 15.789], [0.586, 6.132, 11.873], [9.386, 5.226, 18.475], [7.342, 2.713, 15.505], [4.251, 0.248, 18.615], [4.681, 8.732, 13.686], [2.012, 7.174, 10.538]]}, "structure_after_r2SCAN": {"cell_angstrom": [10.5, 10.5, 30.0], "elements": "O O Si O O O O Si O O O Si O O O Si O Si Si O O O O O O O Si O Si Si O O O Si O O Si O Si O Si O O O O Si O O Si O Si O O O O Si O O Si O O Si Si O O Si Si O Si Si O O O Hf O Hf O Hf Hf Hf Hf Hf O O O O O Hf O O O O O O O Hf O Hf O Hf O Hf O O Hf O Hf O Hf O O O Hf O O O O Hf O O O O O Hf O Hf Hf O O O Hf O Hf O O O O Hf O Hf O O O O Ra Ra Th Th Ra O O Ra Th O O O O O O O O O O Th", "tags": "01110110011110011111010011011001010100000110011000001100011110110000110111122212122222121112121122212221112212111122212212121121121111112222212111111111111111111111", "positions_angstrom": [[8.967, 6.445, 8.268], [4.197, 8.167, 18.862], [3.984, 1.743, 10.299], [5.15, 6.854, 9.732], [9.405, 0.626, 8.154], [1.246, 3.894, 14.917], [9.355, 4.756, 10.409], [9.169, 3.607, 6.399], [5.308, 5.463, 5.44], [6.218, 3.865, 13.167], [2.725, 9.124, 16.804], [6.366, 6.522, 10.799], [7.41, 9.018, 14.485], [7.286, 8.563, 8.031], [1.901, 3.538, 7.681], [1.948, 10.246, 10.921], [8.692, 0.224, 10.705], [2.126, 4.007, 9.252], [9.742, 10.417, 9.573], [2.736, 9.394, 9.689], [4.008, 9.13, 7.52], [3.477, 5.007, 9.395], [6.119, 5.39, 7.873], [0.86, 5.498, 8.941], [6.018, 7.032, 12.269], [8.744, 2.681, 17.902], [3.455, 10.267, 8.516], [10.095, 3.837, 12.832], [4.593, 7.134, 13.119], [6.698, 5.622, 6.321], [3.082, 10.198, 5.359], [0.685, 0.396, 10.141], [2.336, 0.606, 7.692], [3.208, 9.316, 18.339], [7.866, 4.524, 5.974], [3.108, 0.796, 11.362], [9.377, 0.523, 6.527], [7.292, 7.122, 5.965], [1.704, 3.716, 6.078], [3.676, 7.601, 5.225], [1.979, 0.696, 6.097], [4.499, 6.103, 14.303], [6.516, 4.895, 10.791], [3.804, 6.419, 7.405], [4.608, 0.813, 9.039], [5.878, 2.782, 14.405], [9.242, 4.466, 15.308], [8.884, 2.026, 6.075], [8.414, 7.812, 8.942], [9.402, 3.874, 7.984], [4.685, 5.792, 8.596], [0.396, 0.261, 5.95], [2.824, 2.578, 9.62], [4.947, 2.803, 11.021], [2.661, 4.949, 5.515], [9.754, 5.168, 8.889], [0.123, 4.007, 5.717], [1.403, 4.102, 10.826], [10.26, 3.506, 14.477], [7.47, 2.4, 11.244], [7.697, 7.314, 10.313], [7.172, 8.71, 6.398], [0.022, 4.675, 11.544], [6.261, -0.1, 11.615], [8.358, 9.813, 6.029], [4.127, 9.036, 5.904], [3.829, 6.07, 5.822], [2.122, 2.226, 5.521], [6.338, 3.479, 11.586], [7.573, 0.822, 11.714], [5.762, 9.239, 5.732], [9.704, 8.77, 9.283], [3.627, 2.81, 18.316], [4.6, 4.239, 19.425], [5.483, 2.352, 20.14], [3.465, 9.335, 23.324], [-0.036, 5.454, 24.804], [1.712, 1.498, 24.428], [0.626, 9.185, 16.991], [6.961, 4.091, 23.334], [4.939, 7.627, 20.693], [1.714, 6.751, 24.432], [8.704, 5.501, 22.852], [6.966, 7.899, 24.859], [8.701, 0.25, 22.841], [-0.037, 7.897, 24.855], [3.447, 9.375, 21.204], [-0.037, 4.088, 23.33], [6.456, 9.05, 20.948], [5.32, 1.55, 13.526], [6.272, 3.669, 18.065], [5.216, 8.221, 23.043], [8.333, 7.301, 20.013], [1.712, 5.5, 22.849], [0.505, 6.675, 20.354], [5.932, 10.083, 13.656], [6.961, 2.646, 24.857], [6.963, 9.337, 23.324], [8.71, 2.975, 23.04], [8.967, 5.498, 20.615], [8.712, 8.221, 23.04], [-0.038, 9.336, 23.326], [6.958, 0.204, 24.798], [2.767, 5.109, 18.982], [8.736, 7.16, 17.997], [0.122, 9.449, 21.198], [8.709, 1.5, 24.426], [5.212, 2.974, 23.043], [7.676, 9.583, 19.456], [5.215, 5.503, 22.851], [8.755, 0.888, 20.106], [5.504, 6.0, 19.801], [0.108, 0.321, 19.621], [7.598, 4.021, 20.814], [3.465, 0.201, 24.797], [1.715, 2.971, 23.038], [-0.036, 2.644, 24.85], [1.644, 8.219, 20.847], [5.21, 0.251, 22.839], [3.464, 7.896, 24.855], [1.553, 1.57, 20.095], [1.714, 8.221, 23.04], [0.055, 4.255, 21.138], [5.215, 6.75, 24.437], [7.213, 8.543, 17.867], [7.93, 4.208, 16.873], [5.211, 1.497, 24.427], [7.945, 0.77, 13.288], [3.45, 3.831, 21.166], [-0.045, 0.203, 24.797], [7.521, 2.43, 19.518], [1.723, 9.209, 19.07], [1.86, 5.171, 20.718], [9.589, 9.187, 18.555], [6.808, 0.694, 18.486], [0.399, 0.623, 17.622], [6.96, 5.454, 24.814], [8.712, 6.751, 24.436], [3.46, 2.643, 24.857], [3.463, 4.088, 23.331], [1.71, 0.248, 22.844], [9.938, 1.976, 14.818], [3.463, 5.453, 24.806], [3.108, 6.803, 21.146], [3.158, 4.003, 13.335], [9.235, 7.148, 14.31], [3.607, 1.307, 20.78], [8.478, 0.479, 15.519], [1.086, 3.333, 17.558], [10.15, 9.541, 15.337], [1.504, 9.001, 11.806], [5.303, 7.605, 16.367], [5.112, 1.649, 17.201], [3.434, 6.688, 12.021], [-0.103, 7.31, 16.874], [7.595, 6.182, 16.588], [4.654, 3.186, 15.385], [5.887, 0.185, 15.68], [0.405, 6.218, 11.931], [9.018, 5.175, 18.562], [7.124, 2.674, 15.478], [3.871, 0.234, 18.677], [4.492, 8.681, 13.572], [1.938, 7.138, 10.632]]}, "run_times": ["melt and quench of 2 cells with the learned potential PET-MAD, 64 runs (164 atoms): 2,146 to 8,077 s each on 4 vCPUs (AMD EPYC, Intel Xeon).", "r²SCAN relaxation, 128 runs (164 atoms): 296 to 2,464 s each on 16 vCPUs (AMD EPYC, Intel Xeon).", "HSE06 single point, 4 runs (164 atoms): 992 to 1,272 s each on 16 vCPUs (Intel Xeon)."]}